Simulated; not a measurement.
{"formula": "GeSe", "space_group": "Pnma", "property": "point defect", "of": {"defect": "Ga on Ge's site"}, "method": {"name": "HSE06 supercell at one k-point, with the atoms relaxed from where r²SCAN+rVV10 left them after a search in PBEsol, and corrected for its size, with r²SCAN+rVV10's changes of energy in a larger supercell of 96 atoms", "program": "VASP 6.6.1, with our DFT code for the band gap and the permittivities, and pydefect 0.10.1 for the correction", "known_error": "Twenty donors' levels were 0.13 eV from measured ones on average, but the eight deeper than 0.1 eV were 0.3 off and the worst 1.2; those tests had no larger supercell and no relaxation in the hybrid."}, "notes": ["Charges from +1 to −1 were calculated, in a supercell of 48 atoms whose images lie 9.9 Å apart. There, at one mean-value k-point, away from Γ, VASP relaxed eleven defect structures with PBEsol, and then, with r²SCAN+rVV10, the best at each charge that the defect held. A relaxation stops, often at its first step in the second functional, once it is predicted to gain under 4 meV more in the first or 8 meV in the second, and that gain is counted. One that runs out of steps may have up to 50 meV left. The size correction (after Kumagai and Oba) uses a static permittivity of 17 to 22 by axis.", "Only the nearest neighbours are listed, so longer bonds may be left out.", "The remaining notes are on the crystal's structure and ground state.", "A real form can lie above another if it is made at high pressure or temperature. DFT can also misrank two forms, as r²SCAN puts rutile above anatase, and hcp Co above bcc."], "caution": "The crystal's structure or ground state is in some doubt; see the notes after the results.", "structure": {"cell": {"a": 10.957, "b": 3.798, "c": 4.547}, "sites": [["Ge", "4c", 0.1242, 0.25, 0.1164], ["Se", "4c", 0.3518, 0.25, 0.9896]], "relaxed_in": "r²SCAN+rVV10", "starting_structure": "a measured one from the Crystallography Open Database"}, "values": {"host_band_gap_eV": 1.36, "stable_charges": [1, -1], "further_charges_may_be_stable": true, "transition_levels": [{"charges": "+1/-1", "above_valence_band_eV": 0.46, "below_conduction_band_eV": 0.9}]}, "ground_state": {"method": "r²SCAN+rVV10", "program": "our DFT code", "energy_above_hull_meV_per_atom": 29, "magnetic_order": "none"}, "notes_on_the_results": {"notes": ["VASP then relaxed the perfect cell and three of the defect's structures in HSE06, on the same lattice but without dispersion forces. The perfect cell's atoms moved by up to 0.02 Å, which gained 0.01 eV, and the defect's structures were given the same moves beforehand. The valence-band top is the perfect cell's highest level, moved by r²SCAN's step from its k-point to the true top, and the gap of 1.4 eV is HSE06's by our DFT code.", "With r²SCAN+rVV10, VASP also relaxed the states that are stable or nearly so in a larger supercell, of 96 atoms whose images lie 14.2 Å apart, and corrected them likewise. That changed their energies by +0.04 eV at +1, +0.03 eV at 0 and +0.01 eV at −1. HSE06 wasn't run in that cell, and its energies at those charges are given the same changes.", "As the Fermi level rises through the gap, the defect's charge goes from +1 to −1. (+1/−1) lies 0.46 eV above the valence-band top and 0.90 eV below the conduction-band bottom. It takes more than one electron at once, but there the charge 0 lies 0.00 eV higher, so near that a negative U isn't shown.", "Counting from the valence-band top, the study from r²SCAN+rVV10's energies, in the same gap, has (+1/0) at 0.29 eV; (0/−1) at 0.42 eV.", "At a charge of −1, it has 3 Se at 2.70 Å and 2 Ge at 3.06 Å, where Ge had 3 Se at 2.55 Å, and lies 0.3 Å off the site. At a charge of +1, it has 3 Se at 2.34 Å, where Ge had 3 Se at 2.55 Å, and lies 0.9 Å off the site.", "The defect's own relaxation in HSE06 gained 0.03 eV at +1, 0.02 eV at 0 and 0.02 eV at −1.", "The following capture's numbers are only for information, and aren't settled, since one of its two states isn't counted as stable. At a charge of 0 the defect can capture an electron from the conduction-band bottom, which frees 0.90 eV. The atoms then move, by 4.6 amu^½ Å in mass-weighted distance, and give 0.36 eV to phonons, so the emission peaks at 0.54 eV. Of that relaxation, 0.05 eV is the correction for the cell's size, mostly for the ions' polarisation beyond it. The motion and its forces are only those within the cell. By the forces that set off that motion, the phonons' mean energy is 20 meV, and so the Huang–Rhys factor is 18. That makes the band 0.20 eV wide at half its height in the cold, and 0.33 eV at 300 K. The two states' parabolas cross 0.20 eV up, which is the classical barrier to capture without light. Any error in HSE06's gap passes into these energies. This capture is at the level (0/−1), 0.45 eV above the valence-band top and 0.90 eV below the conduction-band bottom. That isn't among the levels above, since the state at a charge of 0 misses being stable by 0.00 eV where it comes nearest. In that state, with one unpaired electron and 38% of the atoms' spin on one Ga, it has 3 Se at 2.53 Å, where Ge had 3 Se at 2.55 Å.", "The remaining notes are on the crystal's structure and ground state.", "The crystal lies 29 meV per atom above another structure of this formula, one from Alexandria in space group R-3m.", "At its size, the gap in r²SCAN+rVV10 is typically 20 to 40% too narrow, by our tests, and can be under half the real one."]}, "run_times": {"this_property": ["Our DFT code, r²SCAN single point, 2 runs (8 atoms): 8 s (60 k-points) and 13 s (210 k-points) on 4 vCPUs (AMD EPYC).", "Our DFT code, r²SCAN single point with band energies, 3 runs (8 atoms): from 5 s (120 k-points, bands at 4 k-points) to 14 s (60 k-points, bands at 84 k-points) on 4 vCPUs (AMD EPYC), summing to 28 s.", "Our DFT code, HSE06 single point with band energies (8 atoms, 108 k-points, bands at 6 k-points): 1.9 min on 16 vCPUs (AMD EPYC).", "Our DFT code, r²SCAN DFPT Γ-point phonons, permittivity and Born charges with their ground state (8 atoms, 120 k-points, 576-point k-mesh for the density and further k-points of its own for the field's response): 93 s on 16 vCPUs (AMD EPYC).", "pydefect, finite-size charge corrections, 16 runs: 2 to 3 s each on 4 vCPUs (AMD EPYC), summing to 40 s.", "Its runs, timed or not, include those on the perfect crystal, and the semilocal search for the defect's structures."]}}